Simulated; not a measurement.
{"series": "On fluorinated rutile SnO₂(110), with 9.3 F per nm², a reagent hands one Cl to one Sn atom, and leaves with one of the surface's halogen atoms", "what_changes": "the reagent", "about": "These values are gathered from the members' own records, and the series may have further members that aren't given here. A pair of members is compared in the methods that have both. The methods disagree on it if two put it in opposite orders, each by more than any stated margin, and it's otherwise too close to tell if one is within that margin. Signs are counted likewise. A percentage is null where the mean size is within the margin. Agreement between methods doesn't show that they're right.", "quantities": [{"quantity": "the barrier from the lowest earlier minimum on the surface to the saddle, in eV", "methods_and_checks": ["A model of a step in thermal atomic layer etching. Materials and reagents are varied systematically, so this pair needn't be a known or workable etch. A star marks what is bound to the surface. Each gas is the one written molecule, though some would condense or form dimers, as those of Al and Ga do strongly. Plane-wave PAW DFT on slabs in the DFT code, with no zero-point terms. A learned potential proposed the structures, r²SCAN+rVV10 converged them, and any other method is a single point on those. This sort missed our check against the temperatures at which chlorosilanes begin to exchange Cl for F on fluoride powders, which tests only an order. Over 14 cases, the path's highest point over the free reagent in r²SCAN+rVV10 put 16 of 22 like pairs (73%) in the measured order, where the mark was 75% and chance gives 50%. No other reagent or sort of surface was tested. Si(CH₃)₄, which doesn't react, lay above SiCl₄ on 5 of the 5 fluorides that have both values, where the mark was 5 of 6. No single step's measured barrier was found. RPBE has no dispersion term, so can put a state that dispersion binds, as it does a large adsorbed molecule, far too high. The methods' agreement is therefore also counted without it. A search with twice the effort and another seed led DFT to a highest saddle or a product over 0.1 eV lower in 8 of 28 repeated cases (by up to 1.19 eV), and to another sort of outcome in 3. On bare oxides alone, it found a lower one in 4 of 7. "], "members": [{"member": "AlCl(CH₃)₂", "note": "F* + AlCl(CH₃)₂ → Cl* + AlF(CH₃)₂. Al goes to a terminal F of the same Sn atom. Another pose relaxed to a reacted state, so there may be an easier way. The Al–F bond is already made at the path's start, and its forming may have a barrier. In r²SCAN+rVV10 this path's own products lie 0.4 eV above the saddle. The gap all but closes on the way. Only a part of the step has a saddle."}, {"member": "AlCl₂(CH₃)", "note": "F* + AlCl₂(CH₃) → Cl* + AlFCl(CH₃). Al goes to a terminal F that isn't bonded to that Sn atom. In r²SCAN+rVV10 this path's own products lie 2.5 eV above the saddle. Its path ends far above the lowest product."}, {"member": "BCl₃", "note": "F* + BCl₃ → Cl* + BFCl₂. B goes to a terminal F of the same Sn atom. The gap all but closes on the way. Its own record lists a doubt.", "r²SCAN+rVV10": 0.58, "HSE06-D3(BJ)": 0.65, "rev-vdW-DF2": 0.53, "RPBE": 0.98}, {"member": "HCl", "note": "F* + HCl → Cl* + HF. H goes to a terminal F of the same Sn atom. Its own record lists a doubt.", "r²SCAN+rVV10": 0.86, "HSE06-D3(BJ)": 0.97, "rev-vdW-DF2": 0.84, "RPBE": 1.11}, {"member": "SiCl₄", "note": "F* + SiCl₄ → Cl* + SiFCl₃. Si goes to a terminal F of the same Sn atom. Its own record lists a doubt.", "r²SCAN+rVV10": 1.14, "HSE06-D3(BJ)": 1.24, "rev-vdW-DF2": 1.12, "RPBE": 1.68}, {"member": "SiHCl(CH₃)₂", "note": "F* + SiHCl(CH₃)₂ → Cl* + SiHF(CH₃)₂. Si goes to a terminal F of the same Sn atom. Its own record lists a doubt.", "r²SCAN+rVV10": 1.09, "HSE06-D3(BJ)": 1.17, "rev-vdW-DF2": 1.08, "RPBE": 1.6}, {"member": "TiCl₄", "note": "F* + TiCl₄ → Cl* + TiFCl₃. Ti goes to a terminal F of the same Sn atom. The Ti–F bond is already made at the path's start, and its forming may have a barrier. The gap all but closes on the way. Its own record lists a doubt.", "r²SCAN+rVV10": 0.43, "HSE06-D3(BJ)": 0.42, "rev-vdW-DF2": 0.37, "RPBE": 0.64}], "agreement": {"margin": 0.03, "all methods but RPBE": {"on_each_member's_sign": {"agree": 5, "disagree": 0}, "on_each_pair's_order": {"agree": 10, "disagree": 0}}, "all methods": {"on_each_member's_sign": {"agree": 5, "disagree": 0}, "on_each_pair's_order": {"agree": 10, "disagree": 0}}, "HSE06-D3(BJ) against r²SCAN+rVV10": {"on_each_member's_sign": {"agree": 5, "disagree": 0}, "on_each_pair's_order": {"agree": 10, "disagree": 0}, "mean_difference": 0.07, "mean_absolute_difference_as_percent_of_the_mean_size": 9.0, "mean_absolute_difference_in_changes_between_members_as_percent_of_their_mean_size": 14.0}, "rev-vdW-DF2 against r²SCAN+rVV10": {"on_each_member's_sign": {"agree": 5, "disagree": 0}, "on_each_pair's_order": {"agree": 10, "disagree": 0}, "mean_difference": -0.032, "mean_absolute_difference_as_percent_of_the_mean_size": 3.9, "mean_absolute_difference_in_changes_between_members_as_percent_of_their_mean_size": 6.7}, "RPBE against r²SCAN+rVV10": {"on_each_member's_sign": {"agree": 5, "disagree": 0}, "on_each_pair's_order": {"agree": 10, "disagree": 0}, "mean_difference": 0.382, "mean_absolute_difference_as_percent_of_the_mean_size": 46.6, "mean_absolute_difference_in_changes_between_members_as_percent_of_their_mean_size": 47.7}}}, {"quantity": "the largest rise on the whole way from the reactants to the products, any desorption included, in eV", "methods_and_checks": ["A model of a step in thermal atomic layer etching. Materials and reagents are varied systematically, so this pair needn't be a known or workable etch. A star marks what is bound to the surface. Each gas is the one written molecule, though some would condense or form dimers, as those of Al and Ga do strongly. Plane-wave PAW DFT on slabs in the DFT code, with no zero-point terms. A learned potential proposed the structures, r²SCAN+rVV10 converged them, and any other method is a single point on those. This sort missed our check against the temperatures at which chlorosilanes begin to exchange Cl for F on fluoride powders, which tests only an order. Over 14 cases, the path's highest point over the free reagent in r²SCAN+rVV10 put 16 of 22 like pairs (73%) in the measured order, where the mark was 75% and chance gives 50%. No other reagent or sort of surface was tested. Si(CH₃)₄, which doesn't react, lay above SiCl₄ on 5 of the 5 fluorides that have both values, where the mark was 5 of 6. No single step's measured barrier was found. RPBE has no dispersion term, so can put a state that dispersion binds, as it does a large adsorbed molecule, far too high. The methods' agreement is therefore also counted without it. A search with twice the effort and another seed led DFT to a highest saddle or a product over 0.1 eV lower in 8 of 28 repeated cases (by up to 1.19 eV), and to another sort of outcome in 3. On bare oxides alone, it found a lower one in 4 of 7. "], "members": [{"member": "AlCl(CH₃)₂", "note": "F* + AlCl(CH₃)₂ → Cl* + AlF(CH₃)₂. Al goes to a terminal F of the same Sn atom. Another pose relaxed to a reacted state, so there may be an easier way. The Al–F bond is already made at the path's start, and its forming may have a barrier. In r²SCAN+rVV10 this path's own products lie 0.4 eV above the saddle. The gap all but closes on the way. Other bonds changed too, so its value isn't this step's."}, {"member": "AlCl₂(CH₃)", "note": "F* + AlCl₂(CH₃) → Cl* + AlFCl(CH₃). Al goes to a terminal F that isn't bonded to that Sn atom. In r²SCAN+rVV10 this path's own products lie 2.5 eV above the saddle. Its path ends far above the lowest product."}, {"member": "BCl₃", "note": "F* + BCl₃ → Cl* + BFCl₂. B goes to a terminal F of the same Sn atom. The gap all but closes on the way. Its own record lists a doubt.", "r²SCAN+rVV10": 0.58, "HSE06-D3(BJ)": 0.65, "rev-vdW-DF2": 0.53, "RPBE": 1.22}, {"member": "HCl", "note": "F* + HCl → Cl* + HF. H goes to a terminal F of the same Sn atom. Its own record lists a doubt.", "r²SCAN+rVV10": 0.86, "HSE06-D3(BJ)": 0.97, "rev-vdW-DF2": 0.84, "RPBE": 1.14}, {"member": "SiCl₄", "note": "F* + SiCl₄ → Cl* + SiFCl₃. Si goes to a terminal F of the same Sn atom. Its own record lists a doubt.", "r²SCAN+rVV10": 1.14, "HSE06-D3(BJ)": 1.24, "rev-vdW-DF2": 1.12, "RPBE": 1.97}, {"member": "SiHCl(CH₃)₂", "note": "F* + SiHCl(CH₃)₂ → Cl* + SiHF(CH₃)₂. Si goes to a terminal F of the same Sn atom. Its own record lists a doubt.", "r²SCAN+rVV10": 1.09, "HSE06-D3(BJ)": 1.17, "rev-vdW-DF2": 1.08, "RPBE": 1.73}, {"member": "TiCl₄", "note": "F* + TiCl₄ → Cl* + TiFCl₃. Ti goes to a terminal F of the same Sn atom. The Ti–F bond is already made at the path's start, and its forming may have a barrier. The gap all but closes on the way. A deeper bound state was found, whose energy is in doubt."}], "agreement": {"margin": 0.03, "all methods but RPBE": {"on_each_member's_sign": {"agree": 4, "disagree": 0}, "on_each_pair's_order": {"agree": 6, "disagree": 0}}, "all methods": {"on_each_member's_sign": {"agree": 4, "disagree": 0}, "on_each_pair's_order": {"agree": 5, "disagree": 1}}, "HSE06-D3(BJ) against r²SCAN+rVV10": {"on_each_member's_sign": {"agree": 4, "disagree": 0}, "on_each_pair's_order": {"agree": 6, "disagree": 0}, "mean_difference": 0.09, "mean_absolute_difference_as_percent_of_the_mean_size": 9.8, "mean_absolute_difference_in_changes_between_members_as_percent_of_their_mean_size": 7.3}, "rev-vdW-DF2 against r²SCAN+rVV10": {"on_each_member's_sign": {"agree": 4, "disagree": 0}, "on_each_pair's_order": {"agree": 6, "disagree": 0}, "mean_difference": -0.025, "mean_absolute_difference_as_percent_of_the_mean_size": 2.7, "mean_absolute_difference_in_changes_between_members_as_percent_of_their_mean_size": 6.3}, "RPBE against r²SCAN+rVV10": {"on_each_member's_sign": {"agree": 4, "disagree": 0}, "on_each_pair's_order": {"agree": 5, "disagree": 1}, "mean_difference": 0.597, "mean_absolute_difference_as_percent_of_the_mean_size": 65.1, "mean_absolute_difference_in_changes_between_members_as_percent_of_their_mean_size": 86.4}}}, {"quantity": "the saddle's energy from the gas, in eV", "methods_and_checks": ["A model of a step in thermal atomic layer etching. Materials and reagents are varied systematically, so this pair needn't be a known or workable etch. A star marks what is bound to the surface. Each gas is the one written molecule, though some would condense or form dimers, as those of Al and Ga do strongly. Plane-wave PAW DFT on slabs in the DFT code, with no zero-point terms. A learned potential proposed the structures, r²SCAN+rVV10 converged them, and any other method is a single point on those. This sort missed our check against the temperatures at which chlorosilanes begin to exchange Cl for F on fluoride powders, which tests only an order. Over 14 cases, the path's highest point over the free reagent in r²SCAN+rVV10 put 16 of 22 like pairs (73%) in the measured order, where the mark was 75% and chance gives 50%. No other reagent or sort of surface was tested. Si(CH₃)₄, which doesn't react, lay above SiCl₄ on 5 of the 5 fluorides that have both values, where the mark was 5 of 6. No single step's measured barrier was found. RPBE has no dispersion term, so can put a state that dispersion binds, as it does a large adsorbed molecule, far too high. The methods' agreement is therefore also counted without it. A search with twice the effort and another seed led DFT to a highest saddle or a product over 0.1 eV lower in 8 of 28 repeated cases (by up to 1.19 eV), and to another sort of outcome in 3. On bare oxides alone, it found a lower one in 4 of 7. "], "members": [{"member": "AlCl(CH₃)₂", "note": "F* + AlCl(CH₃)₂ → Cl* + AlF(CH₃)₂. Al goes to a terminal F of the same Sn atom. Another pose relaxed to a reacted state, so there may be an easier way. The Al–F bond is already made at the path's start, and its forming may have a barrier. In r²SCAN+rVV10 this path's own products lie 0.4 eV above the saddle. The gap all but closes on the way. Only a part of the step has a saddle."}, {"member": "AlCl₂(CH₃)", "note": "F* + AlCl₂(CH₃) → Cl* + AlFCl(CH₃). Al goes to a terminal F that isn't bonded to that Sn atom. In r²SCAN+rVV10 this path's own products lie 2.5 eV above the saddle. Its path ends far above the lowest product."}, {"member": "BCl₃", "note": "F* + BCl₃ → Cl* + BFCl₂. B goes to a terminal F of the same Sn atom. The gap all but closes on the way. Its own record lists a doubt.", "r²SCAN+rVV10": 0.16, "HSE06-D3(BJ)": 0.21, "rev-vdW-DF2": 0.22, "RPBE": 1.22}, {"member": "HCl", "note": "F* + HCl → Cl* + HF. H goes to a terminal F of the same Sn atom. Its own record lists a doubt.", "r²SCAN+rVV10": 0.53, "HSE06-D3(BJ)": 0.65, "rev-vdW-DF2": 0.56, "RPBE": 1.14}, {"member": "SiCl₄", "note": "F* + SiCl₄ → Cl* + SiFCl₃. Si goes to a terminal F of the same Sn atom. Its own record lists a doubt.", "r²SCAN+rVV10": 0.69, "HSE06-D3(BJ)": 0.72, "rev-vdW-DF2": 0.77, "RPBE": 1.97}, {"member": "SiHCl(CH₃)₂", "note": "F* + SiHCl(CH₃)₂ → Cl* + SiHF(CH₃)₂. Si goes to a terminal F of the same Sn atom. Its own record lists a doubt.", "r²SCAN+rVV10": 0.6, "HSE06-D3(BJ)": 0.65, "rev-vdW-DF2": 0.62, "RPBE": 1.73}, {"member": "TiCl₄", "note": "F* + TiCl₄ → Cl* + TiFCl₃. Ti goes to a terminal F of the same Sn atom. The Ti–F bond is already made at the path's start, and its forming may have a barrier. The gap all but closes on the way. Its own record lists a doubt.", "r²SCAN+rVV10": -0.12, "HSE06-D3(BJ)": -0.14, "rev-vdW-DF2": 0.06, "RPBE": 1.19}], "agreement": {"margin": 0.03, "all methods but RPBE": {"on_each_member's_sign": {"agree": 4, "disagree": 1}, "on_each_pair's_order": {"agree": 9, "disagree": 0, "too_close_to_tell": 1}}, "all methods": {"on_each_member's_sign": {"agree": 4, "disagree": 1}, "on_each_pair's_order": {"agree": 6, "disagree": 2, "too_close_to_tell": 2}}, "HSE06-D3(BJ) against r²SCAN+rVV10": {"on_each_member's_sign": {"agree": 5, "disagree": 0}, "on_each_pair's_order": {"agree": 9, "disagree": 0, "too_close_to_tell": 1}, "mean_difference": 0.046, "mean_absolute_difference_as_percent_of_the_mean_size": 12.9, "mean_absolute_difference_in_changes_between_members_as_percent_of_their_mean_size": 14.6}, "rev-vdW-DF2 against r²SCAN+rVV10": {"on_each_member's_sign": {"agree": 4, "disagree": 1}, "on_each_pair's_order": {"agree": 10, "disagree": 0}, "mean_difference": 0.074, "mean_absolute_difference_as_percent_of_the_mean_size": 17.6, "mean_absolute_difference_in_changes_between_members_as_percent_of_their_mean_size": 18.0}, "RPBE against r²SCAN+rVV10": {"on_each_member's_sign": {"agree": 4, "disagree": 1}, "on_each_pair's_order": {"agree": 7, "disagree": 2, "too_close_to_tell": 1}, "mean_difference": 1.08, "mean_absolute_difference_as_percent_of_the_mean_size": 256.7, "mean_absolute_difference_in_changes_between_members_as_percent_of_their_mean_size": 78.6}}}, {"quantity": "the adsorption energy, in eV", "methods_and_checks": ["A model of a step in thermal atomic layer etching. Materials and reagents are varied systematically, so this pair needn't be a known or workable etch. A star marks what is bound to the surface. Each gas is the one written molecule, though some would condense or form dimers, as those of Al and Ga do strongly. Plane-wave PAW DFT on slabs in the DFT code, with no zero-point terms. A learned potential proposed the structures, r²SCAN+rVV10 converged them, and any other method is a single point on those. This sort missed our check against the temperatures at which chlorosilanes begin to exchange Cl for F on fluoride powders, which tests only an order. Over 14 cases, the path's highest point over the free reagent in r²SCAN+rVV10 put 16 of 22 like pairs (73%) in the measured order, where the mark was 75% and chance gives 50%. No other reagent or sort of surface was tested. Si(CH₃)₄, which doesn't react, lay above SiCl₄ on 5 of the 5 fluorides that have both values, where the mark was 5 of 6. No single step's measured barrier was found. RPBE has no dispersion term, so can put a state that dispersion binds, as it does a large adsorbed molecule, far too high. The methods' agreement is therefore also counted without it. A search with twice the effort and another seed led DFT to a highest saddle or a product over 0.1 eV lower in 8 of 28 repeated cases (by up to 1.19 eV), and to another sort of outcome in 3. On bare oxides alone, it found a lower one in 4 of 7. "], "members": [{"member": "AlCl(CH₃)₂", "note": "No reliable value was found."}, {"member": "AlCl₂(CH₃)", "note": "F* + AlCl₂(CH₃) → Cl* + AlFCl(CH₃). The gas is bound as an adduct, by its Al to the surface's F. Its own record lists a doubt.", "r²SCAN+rVV10": -1.39, "HSE06-D3(BJ)": -1.37, "rev-vdW-DF2": -1.16, "RPBE": -0.13}, {"member": "BCl₃", "note": "F* + BCl₃ → Cl* + BFCl₂. The gap all but closes on the way. Its own record lists a doubt.", "r²SCAN+rVV10": -0.42, "HSE06-D3(BJ)": -0.44, "rev-vdW-DF2": -0.32, "RPBE": 0.24}, {"member": "HCl", "note": "F* + HCl → Cl* + HF. Its own record lists a doubt.", "r²SCAN+rVV10": -0.34, "HSE06-D3(BJ)": -0.32, "rev-vdW-DF2": -0.28, "RPBE": 0.03}, {"member": "SiCl₄", "note": "F* + SiCl₄ → Cl* + SiFCl₃. Its own record lists a doubt.", "r²SCAN+rVV10": -0.45, "HSE06-D3(BJ)": -0.53, "rev-vdW-DF2": -0.34, "RPBE": 0.29}, {"member": "SiHCl(CH₃)₂", "note": "F* + SiHCl(CH₃)₂ → Cl* + SiHF(CH₃)₂. Its own record lists a doubt.", "r²SCAN+rVV10": -0.48, "HSE06-D3(BJ)": -0.52, "rev-vdW-DF2": -0.45, "RPBE": 0.14}, {"member": "TiCl₄", "note": "No reliable value was found."}], "agreement": {"margin": 0.03, "all methods but RPBE": {"on_each_member's_sign": {"agree": 5, "disagree": 0}, "on_each_pair's_order": {"agree": 8, "disagree": 0, "too_close_to_tell": 2}}, "all methods": {"on_each_member's_sign": {"agree": 1, "disagree": 3, "too_close_to_tell": 1}, "on_each_pair's_order": {"agree": 5, "disagree": 4, "too_close_to_tell": 1}}, "HSE06-D3(BJ) against r²SCAN+rVV10": {"on_each_member's_sign": {"agree": 5, "disagree": 0}, "on_each_pair's_order": {"agree": 8, "disagree": 0, "too_close_to_tell": 2}, "mean_difference": -0.02, "mean_absolute_difference_as_percent_of_the_mean_size": 5.8, "mean_absolute_difference_in_changes_between_members_as_percent_of_their_mean_size": 12.0}, "rev-vdW-DF2 against r²SCAN+rVV10": {"on_each_member's_sign": {"agree": 5, "disagree": 0}, "on_each_pair's_order": {"agree": 8, "disagree": 0, "too_close_to_tell": 2}, "mean_difference": 0.106, "mean_absolute_difference_as_percent_of_the_mean_size": 17.2, "mean_absolute_difference_in_changes_between_members_as_percent_of_their_mean_size": 20.8}, "RPBE against r²SCAN+rVV10": {"on_each_member's_sign": {"agree": 1, "disagree": 3, "too_close_to_tell": 1}, "on_each_pair's_order": {"agree": 5, "disagree": 3, "too_close_to_tell": 2}, "mean_difference": 0.73, "mean_absolute_difference_as_percent_of_the_mean_size": 118.5, "mean_absolute_difference_in_changes_between_members_as_percent_of_their_mean_size": 88.0}}}, {"quantity": "the reaction energy, in eV", "methods_and_checks": ["A model of a step in thermal atomic layer etching. Materials and reagents are varied systematically, so this pair needn't be a known or workable etch. A star marks what is bound to the surface. Each gas is the one written molecule, though some would condense or form dimers, as those of Al and Ga do strongly. Plane-wave PAW DFT on slabs in the DFT code, with no zero-point terms. A learned potential proposed the structures, r²SCAN+rVV10 converged them, and any other method is a single point on those. This sort missed our check against the temperatures at which chlorosilanes begin to exchange Cl for F on fluoride powders, which tests only an order. Over 14 cases, the path's highest point over the free reagent in r²SCAN+rVV10 put 16 of 22 like pairs (73%) in the measured order, where the mark was 75% and chance gives 50%. No other reagent or sort of surface was tested. Si(CH₃)₄, which doesn't react, lay above SiCl₄ on 5 of the 5 fluorides that have both values, where the mark was 5 of 6. No single step's measured barrier was found. RPBE has no dispersion term, so can put a state that dispersion binds, as it does a large adsorbed molecule, far too high. The methods' agreement is therefore also counted without it. A search with twice the effort and another seed led DFT to a highest saddle or a product over 0.1 eV lower in 8 of 28 repeated cases (by up to 1.19 eV), and to another sort of outcome in 3. On bare oxides alone, it found a lower one in 4 of 7. "], "members": [{"member": "AlCl(CH₃)₂", "note": "F* + AlCl(CH₃)₂ → Cl* + AlF(CH₃)₂. The gap all but closes on the way. Its own record lists a doubt.", "r²SCAN+rVV10": -0.44, "HSE06-D3(BJ)": -0.53, "rev-vdW-DF2": -0.5, "RPBE": -0.29}, {"member": "AlCl₂(CH₃)", "note": "F* + AlCl₂(CH₃) → Cl* + AlFCl(CH₃). The surface after is in the lowest form that was found with the ligand on that atom, and not the path's own. Its own record lists a doubt.", "r²SCAN+rVV10": -0.46, "rev-vdW-DF2": -0.51, "RPBE": -0.31, "HSE06-D3(BJ)": -0.55, "ωB97M-V": -0.53}, {"member": "BCl₃", "note": "F* + BCl₃ → Cl* + BFCl₂. The gap all but closes on the way. Its own record lists a doubt.", "r²SCAN+rVV10": -0.83, "HSE06-D3(BJ)": -0.92, "rev-vdW-DF2": -0.81, "RPBE": -0.62}, {"member": "HCl", "note": "F* + HCl → Cl* + HF. Its own record lists a doubt.", "r²SCAN+rVV10": -0.22, "HSE06-D3(BJ)": -0.38, "rev-vdW-DF2": -0.25, "RPBE": -0.08}, {"member": "SiCl₄", "note": "F* + SiCl₄ → Cl* + SiFCl₃. Its own record lists a doubt.", "r²SCAN+rVV10": -0.77, "HSE06-D3(BJ)": -0.81, "rev-vdW-DF2": -0.73, "RPBE": -0.54}, {"member": "SiHCl(CH₃)₂", "note": "F* + SiHCl(CH₃)₂ → Cl* + SiHF(CH₃)₂. Its own record lists a doubt.", "r²SCAN+rVV10": -0.62, "HSE06-D3(BJ)": -0.68, "rev-vdW-DF2": -0.61, "RPBE": -0.41}, {"member": "TiCl₄", "note": "F* + TiCl₄ → Cl* + TiFCl₃. The gap all but closes on the way. Its own record lists a doubt.", "r²SCAN+rVV10": -0.44, "HSE06-D3(BJ)": -0.52, "rev-vdW-DF2": -0.46, "RPBE": -0.33}], "agreement": {"margin": 0.03, "all methods but RPBE": {"on_each_member's_sign": {"agree": 7, "disagree": 0}, "on_each_pair's_order": {"agree": 18, "disagree": 0, "too_close_to_tell": 3}}, "all methods": {"on_each_member's_sign": {"agree": 7, "disagree": 0}, "on_each_pair's_order": {"agree": 18, "disagree": 1, "too_close_to_tell": 2}}, "HSE06-D3(BJ) against r²SCAN+rVV10": {"on_each_member's_sign": {"agree": 7, "disagree": 0}, "on_each_pair's_order": {"agree": 18, "disagree": 0, "too_close_to_tell": 3}, "mean_difference": -0.0871, "mean_absolute_difference_as_percent_of_the_mean_size": 16.1, "mean_absolute_difference_in_changes_between_members_as_percent_of_their_mean_size": 16.1}, "rev-vdW-DF2 against r²SCAN+rVV10": {"on_each_member's_sign": {"agree": 7, "disagree": 0}, "on_each_pair's_order": {"agree": 18, "disagree": 0, "too_close_to_tell": 3}, "mean_difference": -0.0129, "mean_absolute_difference_as_percent_of_the_mean_size": 6.1, "mean_absolute_difference_in_changes_between_members_as_percent_of_their_mean_size": 18.0}, "RPBE against r²SCAN+rVV10": {"on_each_member's_sign": {"agree": 7, "disagree": 0}, "on_each_pair's_order": {"agree": 18, "disagree": 0, "too_close_to_tell": 3}, "mean_difference": 0.171, "mean_absolute_difference_as_percent_of_the_mean_size": 31.7, "mean_absolute_difference_in_changes_between_members_as_percent_of_their_mean_size": 21.0}}}]}